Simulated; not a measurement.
{"formula": "Rb2CrCl5·H2O", "space_group": "Pnma", "property": "band gap and magnetic moments under pressure", "method": {"name": "r²SCAN+U (U = 1 eV on Cr), from cells of slightly less and more volume with the shape and atoms relaxed, at 0 K", "program": "dft", "known_error": "In our tests of r²SCAN on nine mostly stiff crystals without moments, the gap's dE/d ln V was on average 1.0 eV from the measured one and its dE/dP 7 meV per GPa, though a soft crystal's error per GPa can be many times that, and those tests say nothing of a magnet's slopes."}, "notes": ["The remaining notes are on the crystal's structure and ground state.", "In our tests on five chlorides and bromides, the gap in r²SCAN with a U was up to 1.5 eV too narrow.", "r²SCAN+U can choose the wrong magnetic order, or give one to a crystal that really has none."], "caution": "Some of these results are doubtful; see the notes after them.", "structure": {"cell": {"a": 13.842, "b": 9.562, "c": 7.464}, "sites": [["Rb", "8d", 0.1493, 0.0019, 0.1391], ["Cr", "4c", 0.3963, 0.25, 0.1944], ["O", "4c", 0.0188, 0.25, 0.4561], ["H", "8d", 0.0351, 0.1674, 0.5269], ["Cl", "4c", 0.2585, 0.25, 0.3762], ["Cl", "4c", 0.2989, 0.25, 0.9351], ["Cl", "4c", 0.4925, 0.25, 0.4567], ["Cl", "8d", 0.0973, 0.5025, 0.6888]], "relaxed_in": "r²SCAN+U (U = 1 eV on Cr)", "starting_structure": "a measured one from the Crystallography Open Database"}, "values": {"gap_slope_with_pressure_meV_per_GPa": -117, "gap_slope_with_log_volume_eV": 1.45, "least_direct_gap_slope_with_log_volume_eV": 0.96, "log_moment_slope_with_log_volume": 0.04, "hydrostatic_bulk_modulus_GPa": 12.4}, "ground_state": {"method": "r²SCAN+U", "program": "dft", "energy_above_hull_meV_per_atom": 0, "band_gap_eV": 3.08, "magnetic_order": "antiferromagnetic"}, "notes_on_the_results": {"notes": ["With 2% less and more volume (steps of 0.02 in ln V), and the shape and atoms relaxed, in the same magnetic order, the pressure changes by +0.25 and −0.25 GPa, which is a bulk modulus of 12.4 GPa. Each 1% of volume changes a by 0.22%, b by −0.14% and c by 0.92%.", "The r²SCAN+U gap changes by −30 meV when squeezed and by +27 meV when stretched, so dE/d ln V is 1.45 eV and dE/dP is −117.1 meV per GPa.", "The least direct gap changes by −21 meV when squeezed and by +18 meV when stretched, so its dE/d ln V is 0.96 eV and its dE/dP is −78.0 meV per GPa.", "The integral of the spin density's size, which is 0.31 μB per atom, changes by −0.07% when squeezed and by +0.07% when stretched, so d ln m/d ln V is 0.04.", "A slope of under 1 eV in the volume is within the method's error, so even its sign is unsure."]}, "run_times": {"this_property": ["r²SCAN+U relaxation in a fixed cell, 8 runs (44 atoms, 54 k-points, spin-polarised): from 1.8 min (2 steps) to 3.3 min (5 steps) on 16 vCPUs (AMD EPYC), summing to 20 min.", "r²SCAN+U single point with band energies, 3 runs (44 atoms, 54 k-points, bands at 21 k-points, spin-polarised): 86 s to 1.8 min each on 16 vCPUs (AMD EPYC), summing to 4.8 min.", "Together these used 6.7 vCPU-hours."]}}